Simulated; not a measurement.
{"formula": "Co3Rh2Se8", "space_group": "C2/m", "property": "band gap", "method": {"name": "HSE06, without phonons or spin–orbit coupling", "program": "dft", "known_error": "In our tests HSE06 left no gap in two magnets that are measured to have one of about 1 eV or more."}, "notes": ["The calculation keeps the crystal's symmetry, so it could miss a gap that needs orbitals or charges to order, or atoms to pair.", "The remaining notes are on the crystal's structure and ground state.", "A non-collinear magnetic order, of which none was calculated, may be lower.", "Without a U, r²SCAN can turn an insulating sulfide or selenide with moments into a metal, as r²SCAN did GaV₄S₈ in our tests, though most such metals had no gap in HSE06 either.", "r²SCAN can give a metal moments that are too large, or that the real one lacks, and can choose the wrong order."], "values": {"band_gap_eV": 0.0}, "structure": {"cell": {"a": 10.483, "b": 7.272, "c": 8.135, "beta": 129.78}, "sites": [["Co", "2a", 0, 0, 0], ["Co", "4h", 0, 0.2594, 0.5], ["Rh", "4i", 0.2611, 0, 0.007], ["Se", "4i", 0.0347, 0, 0.341], ["Se", "4i", 0.4555, 0, 0.6508], ["Se", "8j", 0.2166, 0.2482, 0.1782]], "relaxed_in": "r²SCAN", "starting_structure": "a calculated one, made by putting other elements into a structure from the Materials Project or the Crystallography Open Database and relaxing it with the learned potential PET-OMat"}, "ground_state": {"method": "r²SCAN", "program": "dft", "energy_above_hull_meV_per_atom": 36, "band_gap_eV": 0.0, "magnetic_order": "antiferromagnetic"}, "run_times": {"this_property": ["HSE06 single point with band energies, 2 runs (26 atoms, 36 k-points, bands at 10 k-points, spin-polarised): 2.2 to 2.3 min each on 32 vCPUs (AMD EPYC).", "PBEsol+U single point, 2 runs (26 atoms, 6 k-points, spin-polarised): 12 to 16 s each on 4 vCPUs (AMD EPYC 9R45).", "PBEsol+U search for the lowest filling of the orbitals (26 atoms, 6 k-points, spin-polarised, light settings): 2.7 min on 4 vCPUs (AMD EPYC 9R45).", "Together these used 2.6 vCPU-hours."]}}